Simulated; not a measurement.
{"formula": "ZnV3O8", "space_group": "P2_1/m", "property": "band gap and magnetic moments under pressure", "method": {"name": "r²SCAN+U (U = 1 eV on V), from cells of slightly less and more volume with the shape and atoms relaxed, at 0 K", "program": "dft", "known_error": "In our tests of r²SCAN on nine mostly stiff crystals without moments, the gap's dE/d ln V was on average 1.0 eV from the measured one and its dE/dP 7 meV per GPa, though a soft crystal's error per GPa can be many times that, and those tests say nothing of a magnet's slopes."}, "notes": ["The remaining notes are on the crystal's structure and ground state.", "r²SCAN+U can choose the wrong magnetic order, or give one to a crystal that really has none.", "A U can give moments to a compound with one d electron that really has none, as it does the metal SrVO₃, and VO₂, whose ions really pair."], "caution": "Some of these results are doubtful; see the notes after them.", "structure": {"cell": {"a": 6.875, "b": 3.551, "c": 12.477, "beta": 94.11}, "sites": [["Zn", "2e", 0.0346, -0.25, 0.3085], ["V", "2e", 0.3117, 0.25, 0.5059], ["V", "2e", 0.6168, 0.25, 0.8746], ["V", "2e", 0.7444, 0.25, 0.1204], ["O", "2e", 0.1393, 0.25, 0.405], ["O", "2e", 0.2072, 0.25, 0.6204], ["O", "2e", 0.3307, 0.25, 0.8511], ["O", "2e", 0.4585, 0.25, 0.0939], ["O", "2e", 0.6061, 0.25, 0.5047], ["O", "2e", 0.7228, 0.25, 0.7616], ["O", "2e", 0.8114, 0.25, 0.9935], ["O", "2e", 0.9381, 0.25, 0.2096]], "relaxed_in": "r²SCAN+U (U = 1 eV on V)", "starting_structure": "a calculated one from the Open Quantum Materials Database"}, "values": {"gap_slope_with_pressure_meV_per_GPa": null, "gap_slope_with_log_volume_eV": null, "least_direct_gap_slope_with_log_volume_eV": null, "log_moment_slope_with_log_volume": null, "hydrostatic_bulk_modulus_GPa": null}, "ground_state": {"method": "r²SCAN+U", "program": "dft", "energy_above_hull_meV_per_atom": 37, "band_gap_eV": 0.85, "magnetic_order": "ferromagnetic", "kind_of_order_is_decided_in_this_method": false}, "notes_on_the_results": {"notes": ["Under pressure the structure rearranges, with atoms moving by up to 0.17 Å, so the numbers that follow may be far off, and don't count as results. With 2% less and more volume (steps of 0.02 in ln V), and the shape and atoms relaxed, in the same magnetic order, the pressure changes by +0.55 and −0.46 GPa, which is a bulk modulus of 25.1 GPa. Each 1% of volume changes a by 0.48%, b by −0.07% and c by 0.58%, and the angles too. The r²SCAN+U gap changes by −2 meV when squeezed and by +6 meV when stretched, so dE/d ln V is 0.18 eV and dE/dP is −7.4 meV per GPa. The gap stays direct, so the least direct gap has nearly the same slope. The integral of the spin density's size, which is 0.12 μB per atom, changes by +0.04% when squeezed and by −0.12% when stretched, so d ln m/d ln V is −0.04. The net moment doesn't change.", "Its elastic constants didn't settle whether the structure is mechanically stable, and these results are for it with its symmetry kept.", "The remaining notes are on the crystal's structure and ground state.", "The crystal's relaxation moved far from the starting structure.", "The crystal lies 37 meV per atom above another structure of this formula, a measured one (COD 1525827) in space group Iba2.", "The magnetic order is undecided, since the lowest states are too close to rank with confidence."]}, "run_times": {"this_property": ["r²SCAN+U relaxation in a fixed cell, 9 runs (24 atoms, 144 k-points, spin-polarised): from 46 s (4 steps) to 2.0 min (8 steps) on 16 vCPUs (AMD EPYC), summing to 12 min.", "r²SCAN+U single point with band energies, 3 runs (24 atoms, 144 k-points, bands at 62 k-points, spin-polarised): 29 to 37 s each on 16 vCPUs (AMD EPYC), summing to 98 s.", "Together these used 3.6 vCPU-hours."]}}